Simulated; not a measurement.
{"formula": "Ti2IrPd2PtAl2", "space_group": "P-4m2", "property": "electric field gradients and quadrupole couplings", "method": {"name": "r²SCAN", "program": "our DFT code", "known_error": "In our tests on 74 crystals, 83 quadrupole couplings of various elements lay typically 10% from the measured ones, and within 25% four times in five, though small ones can be far off."}, "notes": ["The gradients are for atoms at rest. Vzz is the tensor's principal value of largest size. A coupling is the size of eQVzz/h, for the isotope's tabulated quadrupole moment Q (Stone, IAEA, INDC(NDS)-0833, 2021). A site's number counts its element's sites in the structure's order. The gradients are calculated with harder PAW data than usual, which can change the gradients at elements other than Ir by about a tenth.", "Spin–orbit coupling is left out, which can move the gradients at and beside Ir and Pt. In our tests it moved some heavy elements' by next to nothing, and Bi's in Bi₂Se₃ by over half.", "The gradient at Ir is less sure than the known error says. In our repeats of gradients over 0.3 × 10²¹ V/m² that passed our other checks, our DFT code's and VASP's sizes differed by over a quarter at 17 of 48 sites of Ni and 12 of 44 of Ir, against 4% of all others."], "caution": "Some of these results are doubtful; see the notes after them.", "structure": {"cell": {"a": 4.405, "c": 6.107}, "sites": [["Ti", "2g", 0, 0.5, 0.2455], ["Ir", "1a", 0, 0, 0], ["Pd", "1b", 0.5, 0.5, 0], ["Pd", "1d", 0, 0, 0.5], ["Pt", "1c", 0.5, 0.5, 0.5], ["Al", "2g", 0, 0.5, 0.7503]], "relaxed_in": "r²SCAN", "starting_structure": "a calculated one from the Open Quantum Materials Database"}, "values": {"sites": {"Ti": {"Vzz_1e21_V_per_m2": 0.8, "asymmetry": 0.71, "isotope": "49Ti", "quadrupole_coupling_size_MHz": 4.8, "highest_NQR_line_MHz": 0.973}, "Pd1": {"Vzz_1e21_V_per_m2": 0.54, "asymmetry": 0.0, "isotope": "105Pd", "quadrupole_coupling_size_MHz": 8.56, "highest_NQR_line_MHz": 2.57}, "Pd2": {"Vzz_1e21_V_per_m2": -1.47, "asymmetry": 0.0, "isotope": "105Pd", "quadrupole_coupling_size_MHz": 23.5, "highest_NQR_line_MHz": 7.04}, "Al": {"Vzz_1e21_V_per_m2": 0.38, "asymmetry": 0.5, "isotope": "27Al", "quadrupole_coupling_size_MHz": 1.34, "highest_NQR_line_MHz": 0.384}}}, "ground_state": {"method": "r²SCAN", "program": "our DFT code", "energy_above_hull_meV_per_atom": 38, "magnetic_order": "none"}, "notes_on_the_results": {"notes": ["At Ir, a coarser mesh of k-points changes the gradient by 20%.", "By Löwdin's projections, Ir's d orbitals hold 8.07 electrons, and dxy + dx²−y² − (dxz + dyz)/2 − dz² is +0.01, with z along the axis of Vzz. These counts move charge from anions to cations, so they compare only between sites with like neighbours, and to about 0.03 electron. A positive imbalance makes Vzz more positive, but uneven p orbitals, which aren't counted, often outweigh it.", "The gradient at Pd1, Pd2 and Pt is what is left of large parts that cancel. In our repeats of gradients over 0.3 × 10²¹ V/m² that passed our other checks, our DFT code's and VASP's sizes differed by over a quarter at 3 of 36 sites of Pd and 12 of 55 of Pt.", "At Ti, Pd1, Pd2, Pt and Al, a coarser mesh of k-points may change the gradient by up to a quarter, or by 0.04 × 10²¹ V/m² where it is small."]}, "run_times": {"this_property": ["Our DFT code, r²SCAN single point with electric field gradients (8 atoms, 3,380 k-points, 800 eV cutoff): 64 s on 16 vCPUs (AMD EPYC).", "Our DFT code, r²SCAN single point with electric field gradients (8 atoms, 1,600 k-points, 800 eV cutoff): 2.2 min on 4 vCPUs (AMD EPYC).", "Our DFT code, r²SCAN single point (8 atoms, 720 k-points): 34 s on 4 vCPUs (AMD EPYC).", "Together these used 28 vCPU-minutes."]}}